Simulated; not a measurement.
{"formula": "K2Li14Pb3O14", "space_group": "Immm", "property": "band gap", "method": {"name": "HSE06, without phonons or spin–orbit coupling, but for the values that name the coupling", "program": "dft", "known_error": "In our tests on 150 semiconductors to which it gave 1 to 4 eV, HSE06 missed the measured gap by 0.3 eV on average, and was up to about 1 eV too narrow in ionic ones."}, "notes": ["The change that spin–orbit coupling makes to the gap is from HSE06 made self-consistent with it.", "Coordinates of k are in the reciprocal axes of the conventional cell."], "structure": {"cell": {"a": 7.247, "b": 7.946, "c": 12.783}, "sites": [["K", "4e", 0.2548, 0, 0], ["Li", "4g", 0, 0.3422, 0], ["Li", "8l", 0, 0.3553, 0.2699], ["Li", "16o", 0.2271, 0.3432, 0.1341], ["Pb", "2c", 0.5, 0.5, 0], ["Pb", "4i", 0, 0, 0.2277], ["O", "4f", 0.2044, 0.5, 0], ["O", "8l", 0, 0.1873, 0.3728], ["O", "8l", 0, 0.2162, 0.127], ["O", "8m", 0.292, 0, 0.2494]], "relaxed_in": "r²SCAN", "starting_structure": "a calculated one from the Materials Project"}, "values": {"band_gap_eV": 3.43, "gap_type": "indirect", "valence_top_at": "zone-boundary point k = (0.5, 0.5, 0.5)", "conduction_bottom_at": "Γ", "least_direct_gap_eV": 3.68, "least_direct_gap_at": "Γ", "band_gap_with_spin_orbit_eV": 3.44, "least_direct_gap_with_spin_orbit_eV": 3.7}, "ground_state": {"method": "r²SCAN", "program": "dft", "energy_above_hull_meV_per_atom": 0, "band_gap_eV": 2.57, "band_gap_with_spin_orbit_eV": 2.57, "magnetic_order": "none"}, "run_times": {"this_property": ["HSE06 single point with band energies, 2 runs (33 atoms): 24 s (16 k-points, bands at 1 k-point) and 39 s (32 k-points, bands at 3 k-points) on 16 vCPUs (AMD EPYC).", "HSE06+SOC single point with band energies (33 atoms, 16 k-points, bands at 1 k-point): 2.5 min on 32 vCPUs (Intel Xeon).", "Together these used 98 vCPU-minutes."]}}